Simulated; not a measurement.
{"formula": "VOF", "space_group": "Pmn2_1", "property": "refractive index and optical absorption", "method": {"name": "r²SCAN+U by independent particles, moved to HSE06's gap, without excitons, local fields, phonons or spin–orbit coupling", "program": "dft", "known_error": "We have no test on magnets, and in our tests on 54 other crystals with direct gaps over 1.2 eV, it missed the refractive index measured below the gap by 3% on average."}, "notes": ["HSE06 can hold up moments and open a false gap in a compound that is really a metal, as many with one d electron or a mixed valence are.", "The onsets share the error of HSE06's gap. In our tests on seven magnetic oxides of Ti or V, HSE06's gap was 0.9 to 2.2 eV wider than the measured one.", "Coordinates of k are in the reciprocal axes of the conventional cell.", "The remaining notes are on the crystal's structure and ground state.", "In our tests on oxides, the gap in r²SCAN with a U missed measured ones by 0.5 eV on average, and was about as often too wide as too narrow.", "r²SCAN+U can choose the wrong magnetic order, or give one to a crystal that really has none."], "caution": "Some of these results are doubtful; see the notes after them.", "values": {"refractive_index_at_long_wavelengths": 2.08, "electronic_permittivity": 4.33, "refractive_index_at_589_nm": 2.45, "refractive_index_at_589_nm_by_polarisation": {"along a": 2.52, "along b": 2.29, "along c": 2.53}, "birefringence_at_long_wavelengths": 0.032, "birefringence_at_589_nm": 0.238, "abbe_number": null, "onset_of_direct_absorption_at_1_per_μm_eV": 2.12, "onset_above_band_gap_eV": 0.05, "onset_of_direct_absorption_at_10_per_μm_eV": 2.35, "direct_absorption_at_589_nm_per_μm": 0, "efficiency_of_an_ideal_solar_cell_0.5_μm_thick_by_direct_absorption_percent": 19.5}, "structure": {"cell": {"a": 9.236, "b": 4.639, "c": 4.62}, "sites": [["V", "2a", 0, 0.2274, 0], ["V", "4b", 0.1673, 0.7199, 0.4295], ["O", "2a", 0, 0.926, 0.2683], ["O", "4b", 0.1674, 0.4322, 0.1459], ["F", "2a", 0, 0.5164, 0.6496], ["F", "4b", 0.166, 0.0423, 0.7502]], "relaxed_in": "r²SCAN+U (U = 1 eV on V)", "starting_structure": "a calculated one from the Materials Project"}, "ground_state": {"method": "r²SCAN+U", "program": "dft", "energy_above_hull_meV_per_atom": 8, "magnetic_order": "ferromagnetic"}, "notes_on_the_results": {"notes": ["Every transition is moved up by 1.49 eV, which makes the least direct gap 2.11 eV, as in HSE06. The band gap in HSE06 is 2.07 eV, and without phonons nothing is absorbed between the two.", "The transition across r²SCAN+U's least direct gap, at a point near k = (0, 0.15, 0), is weak: its Kane energy 2|p|²/m is 0.04 eV, as a mean over polarisations (0.13 along a, 0.00 along b and 0.00 along c). No transition at that point up to 3.0 eV higher has a mean Kane energy of 1 eV.", "Some polarisation reaches 1 per μm at 2.11 eV, and at 2.27 eV all of them do, a spread of 0.15 eV. By axis, it is first reached at 2.11 eV along a, 2.27 eV along b and 2.13 eV along c.", "Up to 9 eV, the mean ε₂, smoothed, has peaks of 2.0 at 3.0 eV, 3.0 at 5.7 eV and 2.8 at 6.5 eV.", "The mean index doesn't rise from 656 nm to 486, where it is 2.26 and 2.18, so it has no Abbe number.", "Sunlight (AM1.5G) offers 13.1 mA/cm² above the band gap of 2.07 eV, of which a film 500 nm thick on a mirror, with no reflection at its front, absorbs 12.0. With only the radiative loss of a perfect absorber with that gap, a film's efficiency would be 19.5%. That is as uncertain as the absorption near the edge.", "The shift exceeds the gap that it corrects, so the strength of the absorption near the edge is uncertain. Where that absorption is strong, the index is uncertain too, even at long wavelengths. In a magnet one shift for all transitions is crude, and those within an ion's own shell, which colour many such crystals, are missing.", "The remaining notes are on the crystal's structure and ground state.", "The crystal lies 8 meV per atom above another structure of this formula, one from our own calculations in space group Pmn2_1 too but with its atoms arranged differently."]}, "run_times": {"this_property": ["HSE06 single point with band energies (18 atoms, 75 k-points, bands at 10 k-points, spin-polarised): 1.7 min on 16 vCPUs (AMD EPYC).", "r²SCAN+U single point with independent-particle optics, 2 runs (18 atoms, 180 k-points, spin-polarised): 57 s (1 k-point for the optics, 53 empty bands) and 10 min (77 empty bands) on 16 vCPUs (AMD EPYC).", "Together these used 3.4 vCPU-hours."]}}